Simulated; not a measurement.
{"formula": "PrRh4B4", "space_group": "P4_2/nmc", "property": "optical response and colour of a metal", "method": {"name": "r²SCAN", "program": "our DFT code", "known_error": "In our tests on 21 metals, its reflectance near 633 nm missed the measured one by 4 percentage points in the median, but by 19 to 28 in copper, TiN and AuAl₂, and in an earlier test by 38 in VN."}, "notes": ["The spectrum is that of independent particles, without local fields or spin–orbit coupling. The free electrons' damping isn't calculated, but taken as 0.1 eV. The transitions between bands are smeared by 0.1 eV, and their lifetimes, which would smooth peaks and dips, are left out.", "A reflectance is a flat surface's at normal incidence, and the colour is that of its mirror reflection in daylight. They and ε are means over polarisations. The film is free-standing and has that mean ε, and the sunlight is AM1.5G. The sphere is far smaller than the wavelength, and a value for a range is a mean over photon energy.", "The 4f electrons of Pr are held in the core, so every transition from or to them is missing.", "The lowest plasmon is taken as the first energy at which ε₁ rises through zero with an ε₂ under 2, or under 5 if that zero is sharp. The strongest peak of energy loss can lie far higher. Over 8 eV ε₁ often grazes zero, so the plasmon can be many eV wide, and another zero could have counted. Its energy hasn't been tested against measurement.", "The remaining notes are on the crystal's structure and ground state.", "A real form can lie above another if it is made at high pressure or temperature. DFT can also misrank two forms, as r²SCAN puts rutile above anatase, and hcp Co above bcc.", "Pr is calculated as trivalent, with its 4f electrons held in the core, so their moment and levels are left out. Its PAW file is pslibrary's, regenerated with an added f projector that was set by agreement with VASP."], "caution": "The crystal's structure or ground state is in some doubt; see the notes after the results.", "structure": {"origin_choice": 2, "cell": {"a": 5.353, "c": 7.524}, "sites": [["Pr", "2a", 0.75, 0.25, 0.75], ["Rh", "8g", 0.25, 0.502, 0.6077], ["B", "8g", 0.25, 0.0808, 0.9035]], "relaxed_in": "r²SCAN", "starting_structure": "a calculated one from the Materials Project"}, "values": {"unscreened_plasma_energy_of_free_electrons_eV": 3.57, "least_unscreened_plasma_energy_over_polarisations_eV": 2.65, "polarisation_of_plasmon_and_onset": "across c", "interband_onset_eV": null, "reflectance_percent": {"450 nm": 53, "550 nm": 51, "633 nm": 52, "650 nm": 53}, "permittivity_at_633_nm": {"ε1": 0.62, "ε2": 19}, "interband_ε2": {"0.5 eV": 54, "0.75 eV": 38, "1 eV": 28, "1.25 eV": 31, "1.5 eV": 28, "2 eV": 19, "3 eV": 14, "5 eV": 9.6}, "colour_CIELAB": {"L*": 77, "a*": 2, "b*": -2, "C*": 3}, "sunlight_absorbed_by_an_opaque_piece_percent": 43, "daylight_through_a_10_nm_film_percent": 24, "absorption_of_a_small_sphere_in_water_um2_per_um3": {"400 to 700 nm": 15, "700 to 1350 nm": 5.1}, "mean_interband_ε2_from_800_to_2500_nm": 34}, "ground_state": {"method": "r²SCAN", "program": "our DFT code", "energy_above_hull_meV_per_atom": 60, "magnetic_order_without_4f_moments": "none"}, "notes_on_the_results": {"notes": ["The free electrons' plasma energy is 3.57 eV (4.0 across c and 2.6 along c). The plasmon is given for light polarised across c, where the crystal conducts best. That polarisation's ε₁ first rises through zero at 1.16 eV, but with an ε₂ of 25 that is too damped to count as a plasmon. The lowest zero that is sharp, or has little loss, is the plasmon at 17.78 eV.", "For light polarised across c, the ε₂ of the transitions between bands is already over 1 at 0.3 eV, the lowest energy that is looked at, so no onset is given. A clear window, in which it stays under 1 just above the plasmon, is looked for only where the plasmon lies under 5 eV.", "At 633 nm, by axis, ε is 3.0 + 18i across c and −4.1 + 22i along c. Depending on the polarisation, it reflects 49% across c and 59% along c, a contrast of 10 points.", "The absorption of a small sphere of it in water has no strong, clear peak between 0.5 and 5 eV, but rises to 42 μm² per μm³ by 5 eV. The sphere's plasmon needs ε₁ near −3.5 and a small ε₂.", "From 6.66 eV to 7.11 eV, ε₁ is negative for one polarisation and positive for another, and that is the widest of several such stretches. But to count as hyperbolic it has to be larger in size than ε₂ in both, and no such range is 0.05 eV wide. Within that stretch it comes nearest at 6.96 eV, where ε is 0.27 + 7.7i across c and −0.57 + 6.6i along c.", "The remaining notes are on the crystal's structure and ground state.", "Another structure of this formula, one built by analogy with a form of PrIr₄B₄, in space group P4_2/n, lies 60 meV per atom below the crystal."]}, "run_times": {"this_property": ["Our DFT code, r²SCAN single point with independent-particle optics (18 atoms, 256 k-points, 120 empty bands): 38 min on 4 vCPUs (AMD EPYC)."]}}